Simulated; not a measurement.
{"formula": "CsAmCl3", "space_group": "P4/mbm", "property": "effective masses", "method": {"name": "r²SCAN+rVV10 without spin–orbit coupling or phonons, as the bare bands' conductivity masses, averaged over each edge's carriers at 300 K", "program": "The DFT code and BoltzTraP2 26.3.1"}, "notes": ["A carrier's mass is the harmonic mean over directions.", "The distance to the next band is the least at one k-point, among the states within 0.1 eV of the edge.", "A density-of-states mass is that of one band with both spins which would hold as many carriers.", "Spin–orbit coupling splits a degenerate valence top, and can make the holes' density-of-states mass lighter.", "The moments are held in their order, which a real crystal may have lost at 300 K. Another order, even of nearly the same energy, can halve or double a heavy mass.", "In reality an actinide's 5f bands are much changed by spin–orbit coupling and by correlation, which are left out, so the figures for any edge that is made of them are only a rough guide.", "The remaining notes are on the crystal's structure and ground state.", "Nearly all the compounds of Am from which the hull is built are copies of like elements' compounds, so a missing competing phase is likelier than usual.", "In our tests against measurement, r²SCAN bound trivalent americium too weakly, by about 0.8 eV for each Am atom, and tetravalent by 0.4. So it can make americium divalent where it really isn't.", "r²SCAN puts the filled 5f levels of americium too high and the empty ones too low, so the real gap may be much wider than r²SCAN's, as it was by 1.5 to 2 eV in our tests of three dioxides.", "The ground state's two gaps alone don't show whether spin–orbit coupling has inverted the bands.", "With spin–orbit coupling a gap in r²SCAN+rVV10 is usually too narrow, unless the bands are inverted, so it needn't be nearer the real one than the gap without.", "r²SCAN+rVV10 can choose the wrong magnetic order, or give one to a crystal that really has none."], "caution": "Some of these results are doubtful; see the notes after them.", "structure": {"cell": {"a": 7.732, "c": 5.69}, "sites": [["Cs", "2c", 0, 0.5, 0.5], ["Am", "2a", 0, 0, 0], ["Cl", "2b", 0, 0, 0.5], ["Cl", "4g", 0.1873, 0.6873, 0]], "relaxed_in": "r²SCAN+rVV10", "starting_structure": "a calculated one, made by putting other elements into a structure from the Materials Project or the Crystallography Open Database, with its cell estimated from like compounds, by learned potentials and a fit to DFT's volumes"}, "values": {"electron_mass_mₑ": 0.39, "electron_masses_by_direction_mₑ": {"in the ab plane": 0.4, "along c": 0.37}, "electron_density_of_states_mass_mₑ": 0.25, "effective_density_of_conduction_states_at_300_K_per_cm3": 3.1e+18, "conduction_bottom_at": "Γ", "distance_to_the_next_conduction_band_of_its_spin_eV": 0.03, "distance_to_the_conduction_bottom_of_the_other_spin_eV": 0.28, "hole_mass_mₑ": 3.1, "hole_masses_by_direction_mₑ": {"in the ab plane": 2.7, "along c": 4.6}, "hole_density_of_states_mass_mₑ": 3.8, "effective_density_of_valence_states_at_300_K_per_cm3": 1.9e+20, "valence_top_at": "Γ", "distance_to_the_next_valence_band_of_its_spin_eV": 0.0, "distance_to_the_valence_top_of_the_other_spin_eV": "over 3"}, "ground_state": {"method": "r²SCAN+rVV10", "program": "dft", "energy_above_hull_meV_per_atom": 24, "magnetic_order": "ferromagnetic"}, "notes_on_the_results": {"notes": ["Spin–orbit coupling, which is left out, takes much of r²SCAN+rVV10's gap, so the real masses may be far from these, and even several times lighter.", "Holes, whose edge lies at Γ: 2.69 mₑ in the ab plane and 4.62 along c, with a harmonic mean of 3.13. Their density-of-states mass, that of one band with both spins which would hold as many carriers as all their valleys do, is 3.80 mₑ. Two bands of one spin meet at the edge, to within 5 meV. The other spin's edge lies about 4.74 eV lower.", "The gap of these bands, 0.93 eV, is well under HSE06's, 2.15, so their edges may be other states than the real ones, or have other shapes."], "on_the_method": {"known_error": "We have no test on magnets or on bands as narrow as its holes', whose masses depend strongly on the functional, and whose real carriers often hop as small polarons."}}, "run_times": {"this_property": ["r²SCAN+rVV10 single point with band energies, 6 runs (10 atoms, 128 k-points, spin-polarised): from 15 s (bands at 27 k-points) to 2.0 min (bands at 320 k-points) on 16 vCPUs, summing to 4.7 min.", "BoltzTraP2, band interpolation and Boltzmann transport (10 atoms, 18 bands, 317 irreducible k-points): 11 s on 4 vCPUs (Intel Xeon).", "Together these used 76 vCPU-minutes."]}}